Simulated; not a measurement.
{"formula": "ScPd2Sb", "space_group": "Pmmn", "property": "relaxed structure and formation energy", "method": {"name": "r²SCAN", "program": "dft", "known_error": "On compounds other than oxides and halides in our tests, it missed measured formation enthalpies by 0.06 eV per atom and volumes by 1.6% on average. Its competing phases and elements may have used any of our builds. Put on one zero, their energies agreed within 0.13 meV per atom in nine of ten, but about one magnetic run in fifty ended in another state."}, "notes": ["A learned potential took the relaxation's first steps, and DFT finished it. No distortion of lower symmetry was looked for, except any that an order of spins or orbitals brings, so the crystal may be unstable against one.", "The values with spin–orbit coupling rest on a further run, with no atom moved. All the others leave it out.", "The hull is built from a list of measured and predicted phases of these elements, in the same method. Most of those were relaxed by a learned potential and then loosely by DFT, which in a few left the potential's cell as it was.", "In our tests the cohesive energies of 22 transition metals missed by 0.4 eV per atom on average, and a compound carries its elements' errors in proportion.", "The states at the Fermi level are averaged over about 0.1 eV.", "The formation energy is relative to hcp Sc (ferromagnetic in r²SCAN, unlike the real metal; the moments lower that metal by about 40 meV per Sc atom), fcc Pd (ferromagnetic in r²SCAN, unlike the real metal; the moments lower that metal by about 10 meV per Pd atom) and rhombohedral Sb."], "structure": {"origin_choice": 2, "cell": {"a": 4.822, "b": 5.976, "c": 4.91}, "sites": [["Sc", "2a", 0.25, 0.25, 0.2052], ["Pd", "4e", 0.25, 0.0031, 0.686], ["Sb", "2b", 0.25, 0.75, 0.207]], "relaxed_in": "r²SCAN", "before_relaxation": {"source": "a calculated one from the Alexandria database", "space_group": "Pmmn", "origin_choice": 2, "cell": {"a": 4.858, "b": 6.009, "c": 4.947}, "sites": [["Sc", "2a", 0.25, 0.25, 0.2069], ["Pd", "4e", 0.25, 0.0024, 0.6898], ["Sb", "2b", 0.25, 0.75, 0.2078]]}}, "values": {"formation_energy_eV_per_atom": -0.876, "energy_above_hull_meV_per_atom": 78, "cohesive_energy_eV_per_atom": 4.57, "band_gap_eV": 0.0, "states_at_fermi_level_per_eV_per_atom": 0.12, "unenhanced_sommerfeld_coefficient_mJ_per_K2_per_mol_of_atoms": 0.29, "density_g_per_cm3": 8.91, "volume_Å3_per_atom": 17.69, "magnetic_order": "none", "formation_energy_with_spin_orbit_eV_per_atom": -0.869, "band_gap_with_spin_orbit_eV": 0.0, "states_at_fermi_level_with_spin_orbit_per_eV_per_atom": 0.12, "dimensions_of_bonding": 3, "is_polar": false, "nearest_neighbours_Å": {"Sc–Pd": 2.78, "Pd–Sb": 2.8}, "neighbours": {"Sc": "8 Pd (2 at 2.78, 4 at 2.90 and 2 at 2.95 Å) and 4 Sb (2 at 2.99 and 2 at 3.15 Å) [anticuboctahedron]", "Pd": "4 Sc (1 at 2.78, 2 at 2.90 and 1 at 2.95 Å), 4 Sb (1 at 2.80, 2 at 2.88 and 1 at 2.97 Å) and 4 Pd (1 at 2.95 and 3 at 3.03 Å) [anticuboctahedron]", "Sb": "8 Pd (2 at 2.80, 4 at 2.88 and 2 at 2.97 Å) and 4 Sc (2 at 2.99 and 2 at 3.15 Å) [anticuboctahedron]"}, "lowest_mixture_of_other_formulas": [{"formula": "ScPdSb", "space_group": "F-43m", "share_of_atoms": 0.562, "formation_energy_eV_per_atom": -1.141, "structure_is_from": "the Materials Project"}, {"formula": "ScPd5Sb", "space_group": "P4/mmm", "share_of_atoms": 0.438, "formation_energy_eV_per_atom": -0.713, "structure_is_from": "OQMD"}], "energy_above_that_mixture_meV_per_atom": 78}, "notes_on_the_results": {"notes": ["Another structure of this formula, one built by analogy in space group Fm-3m, lies 28 meV per atom above the crystal.", "No lower state came from starting with parallel spins.", "It has no gap, as the valence and conduction bands overlap, by at least 0.68 eV.", "With spin–orbit coupling it has no gap, as the valence and conduction bands overlap by at least 0.64 eV. Without it there is none, as they overlap by at least 0.68 eV. The two overlaps come from different k-points, so a change in them needn't all be the coupling's."]}, "run_times": {"relaxation_and_ground_state": ["The learned potential PET-MAD, first guess at the structure, which DFT may not use (8 atoms): 13 s on 4 vCPUs (AMD EPYC).", "r²SCAN single point, 5 runs (8 atoms): from 8 s (216 k-points, light settings) to 16 s (588 k-points) on 4 vCPUs (AMD EPYC), summing to 63 s.", "r²SCAN relaxation (8 atoms, 280 k-points, 5 steps): 9 s on 16 vCPUs (AMD EPYC).", "r²SCAN single point with band energies, 2 runs (8 atoms, 300 k-points): 10 s (bands at 270 k-points) and 16 s (bands at 865 k-points) on 16 vCPUs (AMD EPYC).", "r²SCAN single point with band energies, 2 runs (8 atoms, 300 k-points, bands at 14 k-points): 9 to 14 s each on 4 vCPUs (AMD EPYC).", "r²SCAN single point with density of states (8 atoms, 180 k-points, 1,440-point k-mesh for the density of states): 11 s on 16 vCPUs (AMD EPYC).", "r²SCAN+SOC single point with density of states (8 atoms, 180 k-points, 1,440-point k-mesh for the density of states): 28 s on 16 vCPUs (AMD EPYC).", "r²SCAN+SOC single point with band energies (8 atoms, 180 k-points, bands at 14 k-points): 13 s on 16 vCPUs (AMD EPYC).", "Together these used 30 vCPU-minutes."]}}